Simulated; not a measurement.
{"formula": "LiClO4", "space_group": "Pnma", "property": "lattice thermal conductivity", "of": {"temperature_K": 300}, "method": {"name": "harmonic phonons by finite displacements in r²SCAN", "program": "Our DFT code for the forces and phonopy 4.13 for the interpolation, with our own scripts for the force constants and sums", "known_error": "In our tests of r²SCAN, 11 of 136 crystals with a measured structure had an imaginary mode, and in 7 crystals whose lowest mode was at 20i to 73i cm⁻¹, VASP's lay within 9 cm⁻¹ of it."}, "notes": ["The remaining notes are on the crystal's structure and ground state.", "The gap in r²SCAN is typically 20 to 30% too narrow, by our tests."], "caution": "Some of these results are doubtful; see the notes after them.", "values": {"conductivity_W_per_m_K": null}, "structure": {"cell": {"a": 8.653, "b": 6.776, "c": 4.826}, "sites": [["Li", "4a", 0, 0, 0], ["Cl", "4c", 0.1823, 0.25, 0.4642], ["O", "4c", 0.1301, 0.25, 0.7487], ["O", "4c", 0.3508, 0.25, 0.4545], ["O", "8d", 0.128, 0.0746, 0.3274]], "relaxed_in": "r²SCAN", "starting_structure": "a measured one from the Crystallography Open Database"}, "ground_state": {"method": "r²SCAN", "program": "our DFT code", "energy_above_hull_meV_per_atom": 64, "magnetic_order": "none"}, "notes_on_the_results": {"notes": ["No conductivity was calculated, since the Boltzmann equation needs every phonon to be real.", "There are imaginary modes at 4 of the 8 wavevectors that were calculated. The lowest calculated mode is 104i cm⁻¹ at Γ. It has 86% of its kinetic energy on Li and 13% on O. Li moves furthest. So the crystal would distort at 0 K, unless zero-point motion prevents it. Heat can make such a structure stable, which harmonic phonons can't show.", "The remaining notes are on the crystal's structure and ground state.", "Learned potentials relaxed some other structures of this formula and put them higher, and DFT didn't calculate them, so one may still be lower."]}, "run_times": {"this_property": ["Our DFT code, r²SCAN single point (24 atoms, 64 k-points): 18 s on 4 vCPUs (AMD EPYC).", "Our DFT code, r²SCAN single point, 96 runs: from 7 s (24 atoms, 64 k-points) to 30 s (48 atoms, 32 k-points) on 16 vCPUs, summing to 26 min.", "Our DFT code, r²SCAN DFPT permittivity and Born charges with their ground state (24 atoms, 36 k-points, further k-points of its own for the field's response): 16 s on 16 vCPUs (AMD EPYC).", "phonopy, phonon spectrum and thermal properties from given force constants (24 atoms): 5 s on 4 vCPUs (AMD EPYC).", "phonopy, phonon density of states from given force constants (24 atoms): 2 s on 4 vCPUs (AMD EPYC).", "Together these used 7.0 vCPU-hours."]}}